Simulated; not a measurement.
{"formula": "C8H6N4", "space_group": "P-1", "property": "electric field gradients and quadrupole couplings", "method": {"name": "r²SCAN+rVV10", "program": "dft", "known_error": "In our tests on 74 crystals, 83 quadrupole couplings of various elements lay typically 10% from the measured ones, and within 25% four times in five, though small ones can be far off."}, "notes": ["The gradients are for atoms at rest. Vzz is the tensor's principal value of largest size. A coupling is the size of eQVzz/h, for the isotope's tabulated quadrupole moment Q (Stone, IAEA, INDC(NDS)-0833, 2021). A site's number counts its element's sites in the structure's order.", "Our tests had no ²H, and no ¹⁴N in a molecule. Where water or a CH₃, NH₃ or NH₄ group turns, a measured coupling is an average, and can be far smaller.", "The remaining notes are on the crystal's structure and ground state.", "In a crystal of molecules, the gap in r²SCAN+rVV10 was typically 35 to 45% narrower than by G₀W₀ in our tests."], "caution": "Some of these results are doubtful; see the notes after them.", "structure": {"cell": {"a": 7.879, "b": 9.675, "c": 10.331, "alpha": 88.2, "beta": 71.58, "gamma": 72.56}, "sites": [["C", "2i", 0.0544, 0.2911, 0.434], ["C", "2i", 0.1352, 0.1211, 0.9099], ["C", "2i", 0.1945, 0.4678, 0.8124], ["C", "2i", 0.1995, 0.3634, 0.3903], ["C", "2i", 0.2043, 0.3598, 0.9061], ["C", "2i", 0.2119, 0.0196, 0.4108], ["C", "2i", 0.2349, 0.9143, 0.3108], ["C", "2i", 0.236, 0.5948, 0.832], ["C", "2i", 0.2527, 0.3721, 0.0228], ["C", "2i", 0.2803, 0.9862, 0.5206], ["C", "2i", 0.2815, 0.6089, 0.9484], ["C", "2i", 0.2884, 0.4998, 0.0422], ["C", "2i", 0.3293, 0.7682, 0.3181], ["C", "2i", 0.3153, 0.0057, 0.8697], ["C", "2i", 0.3732, 0.8413, 0.5263], ["C", "2i", 0.397, 0.734, 0.4271], ["H", "2i", 0.0141, 0.2862, 0.5451], ["H", "2i", 0.0679, 0.6433, 0.5922], ["H", "2i", 0.0348, 0.0902, 0.8725], ["H", "2i", 0.0802, 0.1368, 0.0216], ["H", "2i", 0.2315, 0.6782, 0.7597], ["H", "2i", 0.262, 0.2877, 0.094], ["H", "2i", 0.2631, 0.0693, 0.5955], ["H", "2i", 0.3166, 0.7048, 0.9674], ["H", "2i", 0.3246, 0.5147, 0.1323], ["H", "2i", 0.348, 0.6855, 0.2424], ["H", "2i", 0.4311, 0.8089, 0.6087], ["H", "2i", 0.4704, 0.6221, 0.437], ["N", "2i", 0.0823, 0.1205, 0.2543], ["N", "2i", 0.1152, 0.1457, 0.3708], ["N", "2i", 0.1151, 0.2979, 0.7376], ["N", "2i", 0.1521, 0.983, 0.2178], ["N", "2i", 0.1392, 0.4235, 0.7116], ["N", "2i", 0.1537, 0.2566, 0.8545], ["N", "2i", 0.3107, 0.4237, 0.3583], ["N", "2i", 0.4575, 0.915, 0.836]], "relaxed_in": "r²SCAN+rVV10", "starting_structure": "a measured one from the Crystallography Open Database"}, "values": {"sites": {"C1": {"Vzz_1e21_V_per_m2": 3.33, "asymmetry": 0.93}, "C2": {"Vzz_1e21_V_per_m2": 3.24, "asymmetry": 0.98}, "C3": {"Vzz_1e21_V_per_m2": -1.99, "asymmetry": 0.41}, "C4": {"Vzz_1e21_V_per_m2": -3.51, "asymmetry": 0.08}, "C5": {"Vzz_1e21_V_per_m2": -2.8, "asymmetry": 0.03}, "C6": {"Vzz_1e21_V_per_m2": -2.78, "asymmetry": 0.03}, "C7": {"Vzz_1e21_V_per_m2": -2.07, "asymmetry": 0.42}, "C8": {"Vzz_1e21_V_per_m2": 2.8, "asymmetry": 0.27}, "C9": {"Vzz_1e21_V_per_m2": 2.22, "asymmetry": 0.53}, "C10": {"Vzz_1e21_V_per_m2": 2.24, "asymmetry": 0.51}, "C11": {"Vzz_1e21_V_per_m2": 2.7, "asymmetry": 0.09}, "C12": {"Vzz_1e21_V_per_m2": 3.21, "asymmetry": 0.1}, "C13": {"Vzz_1e21_V_per_m2": 2.75, "asymmetry": 0.27}, "C14": {"Vzz_1e21_V_per_m2": -3.48, "asymmetry": 0.07}, "C15": {"Vzz_1e21_V_per_m2": 3.18, "asymmetry": 0.09}, "C16": {"Vzz_1e21_V_per_m2": 2.92, "asymmetry": 0.1}, "H1": {"Vzz_1e21_V_per_m2": 2.54, "asymmetry": 0.08, "isotope": "2H", "quadrupole_coupling_size_MHz": 0.176, "highest_NQR_line_MHz": 0.135}, "H2": {"Vzz_1e21_V_per_m2": 2.61, "asymmetry": 0.07, "isotope": "2H", "quadrupole_coupling_size_MHz": 0.18, "highest_NQR_line_MHz": 0.138}, "H3": {"Vzz_1e21_V_per_m2": 2.36, "asymmetry": 0.08, "isotope": "2H", "quadrupole_coupling_size_MHz": 0.163, "highest_NQR_line_MHz": 0.125}, "H4": {"Vzz_1e21_V_per_m2": 2.55, "asymmetry": 0.06, "isotope": "2H", "quadrupole_coupling_size_MHz": 0.176, "highest_NQR_line_MHz": 0.135}, "H5": {"Vzz_1e21_V_per_m2": 2.89, "asymmetry": 0.07, "isotope": "2H", "quadrupole_coupling_size_MHz": 0.2, "highest_NQR_line_MHz": 0.153}, "H6": {"Vzz_1e21_V_per_m2": 2.84, "asymmetry": 0.08, "isotope": "2H", "quadrupole_coupling_size_MHz": 0.196, "highest_NQR_line_MHz": 0.151}, "H7": {"Vzz_1e21_V_per_m2": 2.85, "asymmetry": 0.08, "isotope": "2H", "quadrupole_coupling_size_MHz": 0.197, "highest_NQR_line_MHz": 0.151}, "H8": {"Vzz_1e21_V_per_m2": 2.84, "asymmetry": 0.07, "isotope": "2H", "quadrupole_coupling_size_MHz": 0.196, "highest_NQR_line_MHz": 0.151}, "H9": {"Vzz_1e21_V_per_m2": 2.87, "asymmetry": 0.06, "isotope": "2H", "quadrupole_coupling_size_MHz": 0.198, "highest_NQR_line_MHz": 0.152}, "H10": {"Vzz_1e21_V_per_m2": 2.93, "asymmetry": 0.05, "isotope": "2H", "quadrupole_coupling_size_MHz": 0.203, "highest_NQR_line_MHz": 0.155}, "H11": {"Vzz_1e21_V_per_m2": 2.82, "asymmetry": 0.04, "isotope": "2H", "quadrupole_coupling_size_MHz": 0.195, "highest_NQR_line_MHz": 0.148}, "H12": {"Vzz_1e21_V_per_m2": 2.88, "asymmetry": 0.05, "isotope": "2H", "quadrupole_coupling_size_MHz": 0.199, "highest_NQR_line_MHz": 0.152}, "N1": {"Vzz_1e21_V_per_m2": -9.22, "asymmetry": 0.64, "Vzz_axis": "at 46° to its shortest bond (to N)", "isotope": "14N", "quadrupole_coupling_size_MHz": 4.56, "highest_NQR_line_MHz": 4.15}, "N2": {"Vzz_1e21_V_per_m2": -7.78, "asymmetry": 0.32, "Vzz_axis": "at 89° to its shortest bond (to N)", "isotope": "14N", "quadrupole_coupling_size_MHz": 3.84, "highest_NQR_line_MHz": 3.19}, "N3": {"Vzz_1e21_V_per_m2": -9.02, "asymmetry": 0.72, "Vzz_axis": "at 45° to its shortest bond (to N)", "isotope": "14N", "quadrupole_coupling_size_MHz": 4.46, "highest_NQR_line_MHz": 4.14}, "N4": {"Vzz_1e21_V_per_m2": -8.65, "asymmetry": 0.31, "Vzz_axis": "at 65° to its shortest bond (to N)", "isotope": "14N", "quadrupole_coupling_size_MHz": 4.28, "highest_NQR_line_MHz": 3.54}, "N5": {"Vzz_1e21_V_per_m2": -9.02, "asymmetry": 0.26, "Vzz_axis": "at 65° to its shortest bond (to N)", "isotope": "14N", "quadrupole_coupling_size_MHz": 4.46, "highest_NQR_line_MHz": 3.64}, "N6": {"Vzz_1e21_V_per_m2": -7.88, "asymmetry": 0.31, "Vzz_axis": "at 90° to its shortest bond (to N)", "isotope": "14N", "quadrupole_coupling_size_MHz": 3.9, "highest_NQR_line_MHz": 3.22}, "N7": {"Vzz_1e21_V_per_m2": -8.37, "asymmetry": 0.18, "Vzz_axis": "towards a neighbouring C", "isotope": "14N", "quadrupole_coupling_size_MHz": 4.14, "highest_NQR_line_MHz": 3.28}, "N8": {"Vzz_1e21_V_per_m2": -8.5, "asymmetry": 0.16, "Vzz_axis": "towards a neighbouring C", "isotope": "14N", "quadrupole_coupling_size_MHz": 4.2, "highest_NQR_line_MHz": 3.32}}}, "ground_state": {"method": "r²SCAN+rVV10", "program": "dft", "energy_above_hull_meV_per_atom": 307, "magnetic_order": "none"}, "notes_on_the_results": {"notes": ["By Löwdin's projections, N1's p orbital along the axis of Vzz holds 1.47 electrons, and the two across it 1.06 each on average; N3's p orbital along the axis of Vzz holds 1.47 electrons, and the two across it 1.06 each on average; N5's p orbital along the axis of Vzz holds 1.55 electrons, and the two across it 1.10 each on average. These counts move charge from anions to cations, so they compare only between sites with like neighbours, and to about 0.03 electron. In our tests such counts followed large changes of a gradient, but not always those of about 10%.", "Where the asymmetry is near 1, Vzz's sign and axis say little.", "The remaining notes are on the crystal's structure and ground state.", "Its volume ends 9% smaller than in the measured structure from which it began. The calculation leaves out thermal and zero-point expansion."]}, "run_times": {"this_property": ["r²SCAN+rVV10 single point with electric field gradients (72 atoms, 60 k-points): 41 s on 16 vCPUs (AMD EPYC).", "r²SCAN+rVV10 single point (72 atoms, 60 k-points): 61 s on 16 vCPUs (AMD EPYC).", "Together these used 27 vCPU-minutes."]}}